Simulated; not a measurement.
{"formula": "GeSi2S6", "space_group": "C2/c", "property": "surface energy and band edges", "of": {"face": "(3 1 0)", "termination": "S (out of GeS), with S at 0.73 Å, S at 1.62 Å, Si at 2.00 Å, Ge (out of GeS) at 2.11 Å and SiS3 at 2.61 Å beneath it as cut"}, "method": {"name": "r²SCAN on a slab", "program": "dft"}, "notes": ["The cut isn't flat, but goes round some atoms.", "The cut breaks 5.2 Ge–S (2.22 to 2.25 Å) bonds per nm², for the two new faces together.", "The slab is bare and stoichiometric. A learned potential (PET-OMat) chose its cut and starting positions, from which r²SCAN relaxed it, with its middle held.", "The remaining notes are on the crystal's structure and ground state.", "The gap in r²SCAN is typically 20 to 30% too narrow, by our tests."], "caution": "Some of these results are doubtful; see the notes after them.", "structure": {"cell": {"a": 12.438, "b": 12.749, "c": 5.824, "beta": 116.71}, "sites": [["Ge", "4e", 0, 0.2118, 0.25], ["Si", "8f", 0.2203, 0.4191, 0.3531], ["S", "8f", 0.0993, 0.1031, 0.5835], ["S", "8f", 0.1194, 0.2913, 0.1137], ["S", "8f", 0.1698, 0.4324, 0.6561]], "relaxed_in": "r²SCAN", "starting_structure": "a calculated one from the Alexandria database", "slab": {"atoms": 54, "thickness_A": 10.7, "surface_cell": {"a": 5.82, "b": 20.11, "gamma": 82.0}}}, "values": {"surface_energy_J_per_m2": null, "ionisation_energy_eV": null, "electron_affinity_eV": null}, "ground_state": {"method": "r²SCAN", "program": "dft", "energy_above_hull_meV_per_atom": 64, "magnetic_order": "none"}, "notes_on_the_results": {"notes": ["More than 3.5 Å below the face, neighbouring atoms move 0.8 Å against each other as the slab relaxes, so it may no longer be a piece of this crystal. So its figures are unreliable, and none is given as a value."], "on_the_method": {"known_error": "None applies, since it gives no value."}}, "run_times": {"this_property": ["The learned potential PET-OMat, first guess at the structure, which DFT may not use (18 atoms): 15 s on 4 vCPUs (Intel Xeon).", "The learned potential PET-OMat, screening and relaxations of candidate slabs, 3 runs (at most 128 atoms): from 92 s (1 face) to 7.5 min (15 faces) on 16 vCPUs, summing to 11 min.", "r²SCAN relaxation in a fixed cell, 5 runs (cell with vacuum): from 19 s (36 atoms, 4 k-points, 6 steps) to 1.9 min (90 atoms, 4 k-points, 16 steps) on 16 vCPUs (Intel Xeon), summing to 4.0 min.", "r²SCAN single point, 8 runs: from 9 s (36 atoms, 4 k-points, cell with vacuum) to 83 s (90 atoms, 12 k-points, cell with vacuum) on 16 vCPUs (Intel Xeon), summing to 3.7 min.", "r²SCAN single point, 2 runs (18 atoms): 15 s (36 k-points) and 17 s (45 k-points) on 4 vCPUs (Intel Xeon).", "r²SCAN single point with band energies, 2 runs (cell with vacuum): 68 s (54 atoms, 9 k-points, bands at 20 k-points) and 3.3 min (90 atoms, 12 k-points, bands at 17 k-points) on 16 vCPUs (Intel Xeon).", "r²SCAN single point with band energies, 2 runs (18 atoms, bands at 1 k-point): 10 s (18 k-points) and 13 s (24 k-points) on 4 vCPUs (Intel Xeon).", "HSE06 single point with band energies (18 atoms, 24 k-points, bands at 1 k-point): 23 s on 16 vCPUs (AMD EPYC).", "HSE06 single point (36 atoms, 4 k-points, cell with vacuum): 47 s on 16 vCPUs (Intel Xeon).", "Together these used 6.5 vCPU-hours.", "These runs were for 3 cuts of its faces together."]}}